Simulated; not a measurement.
{"material": "amorphous Sn₀.₅Ti₀.₅O₁.₄₅N₀.₃₆ on GaN", "family": "amorphous insulators on GaN and silicon carbide", "design": {"channel": "GaN", "host": "Ti", "guest": "Sn", "share": 0.5, "nitrogen": 0.2}, "what": "one cell of amorphous Sn₀.₅Ti₀.₅O₁.₄₅N₀.₃₆", "formula": "Sn19Ti19N14O55", "method": "Quenched from the melt with the learned potential PET-MAD, which also gave the vibrations, and relaxed with its cell in r²SCAN (our DFT code). The gap with vibrations is from one snapshot, so its difference from the gap at rest is noisy. A gap is at Γ. It passes over one filled level for every 20 anions, and up to as many empty ones that are spread over fewer than ten atoms. The optical permittivity is from r²SCAN in VASP.", "check_against_measurements": {"summary": "Barriers for holes were compared with 18 photoemission values from three groups, mostly of simple oxides on GaN. A change of insulator within one group's values was 0.63 eV off, against 1.03 eV for predicting no change, but among the metal oxides alone it was hardly better than predicting no change. Barriers for electrons failed the same check (1.6 eV off, no better than no change), and oxynitrides, the interface's own dipole and the other properties are unchecked.", "properties": {"barrier for holes": {"bar": "missed, with an error in a change of 0.63 eV, where 0.5 was allowed and predicting no change gives 1.03", "least_change_taken_as_resolved": "0.65 eV"}}, "failed": {"barrier for electrons": "an error in a change of 1.63 eV, against a bar of 0.50 and 1.60 for predicting no change"}}, "known_limit": "Against 12 measured cases on GaN and SiC, ten of this method's conduction edges were within about 0.8 eV, as often high as low. MgO's was about 3 eV too low, and that of an oxide of Al and Ti 1.5 eV too high. So a change in the barrier for electrons between insulators was no better than predicting none.", "caveats": ["By our own rule, a cell is partly crystallised if its cations' strongest Bragg peak is over half a perfect crystal's. Glassy ones have 0.15 to 0.4 of it, and some lie between.", "The hybrid's gaps of these glasses can miss those of real films by about 2 eV either way. Silica's is 9.9 eV against a measured 8.9 (Afanas'ev and Stesmans, 2000), and MgO's barriers on GaN are 2.3 eV for holes and 0.1 for electrons, against a measured 1.2 and 2.8 (Supardan and colleagues, 2019)."], "quench_ps": 14.7, "partly_crystallised": false, "density_g_cm3": 4.803, "optical_permittivity_zz": 5.85, "gap_ev": {"r2scan": 2.05, "hse06": 2.86, "dielectric_dependent_pbe0": 2.988, "dielectric_dependent_pbe0_with_vibrations": 3.032}, "cations": {"Sn": {"anions_around": 5.263, "median_bond_angstrom": 2.114}, "Ti": {"anions_around": 5.526, "median_bond_angstrom": 1.973}}, "largest_force_left_ev_angstrom": 1.514, "structure_from_learned_potential": {"lattice_angstrom": [[11.455, 0.0, 0.0], [0.0, 11.455, 0.0], [0.0, 0.0, 11.455]], "sites_fractional": [["O", 0.1124, 0.6186, 0.0969], ["O", 0.119, 0.8077, 0.6774], ["O", 0.2, 0.0037, 0.5822], ["O", 0.2385, 0.6287, 0.5811], ["N", 0.1744, 0.6269, 0.8625], ["O", 0.3252, 0.2781, 0.3175], ["Sn", 0.9321, 0.3948, 0.3284], ["Sn", 0.3523, 0.5954, 0.8972], ["Ti", 0.3335, 0.0942, 0.6151], ["Sn", 0.1831, 0.0008, 0.2573], ["Sn", 0.7487, 0.2915, 0.8705], ["Sn", 0.2651, 0.8287, 0.5794], ["Ti", 0.8937, 0.0855, 0.3469], ["N", 0.139, 0.733, 0.3796], ["O", 0.393, 0.4966, 0.7576], ["O", 0.9017, 0.5644, 0.9621], ["Sn", 0.6005, 0.1434, 0.4712], ["O", 0.9013, 0.3988, 0.5063], ["O", 0.0253, 0.0367, 0.4168], ["Ti", 0.9905, 0.9528, 0.8795], ["O", 0.8688, 0.9606, 0.5776], ["O", 0.7653, 0.8009, 0.0017], ["Ti", 0.863, 0.7145, 0.8622], ["Sn", 0.8976, 0.8638, 0.1176], ["O", 0.0304, 0.5929, 0.5476], ["O", 0.8592, 0.8827, 0.8022], ["N", 0.0417, 0.4547, 0.7296], ["O", 0.9438, 0.4089, 0.14], ["N", 0.1324, 0.1239, 0.1174], ["Ti", 0.0517, 0.6693, 0.2306], ["Ti", 0.4977, 0.903, 0.6824], ["Sn", 0.1068, 0.3207, 0.6426], ["O", 0.5078, 0.4386, 0.2272], ["Ti", 0.8216, 0.5063, 0.0959], ["O", 0.6875, 0.6212, 0.1371], ["N", 0.2585, 0.2364, 0.6272], ["N", 0.2833, 0.5836, 0.3381], ["O", 0.5771, 0.0032, 0.3695], ["Sn", 0.1525, 0.7623, 0.9966], ["O", 0.0457, 0.5282, 0.3225], ["O", 0.459, 0.2288, 0.0779], ["N", 0.5712, 0.3292, 0.8571], ["Ti", 0.4304, 0.6311, 0.3223], ["Ti", 0.6457, 0.676, 0.5173], ["O", 0.9839, 0.7899, 0.9583], ["O", 0.7864, 0.1458, 0.4499], ["O", 0.3905, 0.4475, 0.0003], ["O", 0.7017, 0.4281, 0.0288], ["Sn", 0.4058, 0.5838, 0.6081], ["O", 0.7163, 0.6712, 0.8194], ["O", 0.4548, 0.6531, 0.1604], ["Sn", 0.6422, 0.4014, 0.3769], ["O", 0.5786, 0.2403, 0.3098], ["O", 0.0849, 0.8393, 0.1641], ["Ti", 0.5267, 0.8676, 0.4147], ["N", 0.6417, 0.3114, 0.5312], ["O", 0.4105, 0.9313, 0.5291], ["O", 0.3979, 0.013, 0.7387], ["O", 0.5953, 0.5699, 0.3857], ["N", 0.7801, 0.4755, 0.2852], ["O", 0.6638, 0.7689, 0.3644], ["Sn", 0.8049, 0.2773, 0.5999], ["N", 0.8892, 0.7019, 0.2151], ["O", 0.9799, 0.2077, 0.5957], ["O", 0.3948, 0.7684, 0.697], ["O", 0.4073, 0.4391, 0.5031], ["O", 0.4234, 0.17, 0.5001], ["Sn", 0.0088, 0.2475, 0.0804], ["Ti", 0.4287, 0.2966, 0.9371], ["Ti", 0.4512, 0.2862, 0.2253], ["Ti", 0.4169, 0.8204, 0.1235], ["N", 0.1792, 0.8228, 0.4091], ["O", 0.4506, 0.699, 0.4779], ["Sn", 0.7523, 0.985, 0.7024], ["Ti", 0.6303, 0.7812, 0.9242], ["O", 0.3221, 0.9577, 0.1097], ["Sn", 0.0575, 0.4891, 0.9068], ["O", 0.6122, 0.825, 0.5719], ["Sn", 0.2437, 0.0671, 0.9926], ["O", 0.617, 0.894, 0.8016], ["O", 0.0288, 0.0578, 0.7706], ["O", 0.8514, 0.9777, 0.2433], ["Sn", 0.546, 0.5263, 0.075], ["O", 0.1597, 0.9273, 0.9209], ["O", 0.9478, 0.2263, 0.2692], ["Sn", 0.0245, 0.0322, 0.5968], ["O", 0.5408, 0.8521, 0.041], ["N", 0.7833, 0.4188, 0.7364], ["O", 0.3221, 0.1831, 0.8929], ["O", 0.115, 0.3471, 0.9808], ["O", 0.8765, 0.2432, 0.9696], ["O", 0.4257, 0.8148, 0.2935], ["O", 0.6056, 0.0416, 0.6218], ["Ti", 0.7432, 0.6499, 0.2829], ["O", 0.3258, 0.7446, 0.0057], ["O", 0.9268, 0.0049, 0.0106], ["O", 0.5797, 0.5797, 0.6359], ["Ti", 0.0976, 0.6512, 0.6932], ["Ti", 0.3241, 0.3106, 0.4792], ["Sn", 0.6172, 0.5033, 0.7895], ["N", 0.5344, 0.6204, 0.9179], ["N", 0.941, 0.6517, 0.7403], ["O", 0.1665, 0.3886, 0.4834], ["Ti", 0.1648, 0.55, 0.4402], ["O", 0.7767, 0.1618, 0.7419], ["O", 0.7891, 0.6207, 0.5338], ["Ti", 0.8983, 0.5339, 0.63]]}, "structure_after_r2scan": {"lattice_angstrom": [[11.878, -0.104, 0.18], [-0.104, 11.177, 0.002], [0.18, 0.002, 11.048]], "sites_fractional": [["O", 0.1012, 0.6128, 0.0959], ["O", 0.121, 0.8, 0.7404], ["O", 0.2181, 0.0077, 0.6143], ["O", 0.2239, 0.5694, 0.5998], ["N", 0.1812, 0.6115, 0.8766], ["O", 0.3187, 0.2502, 0.3003], ["Sn", 0.9296, 0.3913, 0.2989], ["Sn", 0.3577, 0.602, 0.8928], ["Ti", 0.3382, 0.1034, 0.6708], ["Sn", 0.2102, 0.0601, 0.2693], ["Sn", 0.7454, 0.2744, 0.8559], ["Sn", 0.2697, 0.8277, 0.6309], ["Ti", 0.9257, 0.084, 0.3637], ["N", 0.0907, 0.77, 0.3965], ["O", 0.3744, 0.445, 0.7773], ["O", 0.8998, 0.5929, 0.9595], ["Sn", 0.5556, 0.1504, 0.4817], ["O", 0.8832, 0.4064, 0.478], ["O", 0.0821, 0.1244, 0.393], ["Ti", 0.0331, 0.9612, 0.8525], ["O", 0.951, 0.0005, 0.5307], ["O", 0.7817, 0.8319, 0.9954], ["Ti", 0.8737, 0.7385, 0.8513], ["Sn", 0.9151, 0.8698, 0.1087], ["O", 0.0301, 0.5836, 0.5476], ["O", 0.9014, 0.9048, 0.7789], ["N", 0.0278, 0.4708, 0.762], ["O", 0.9523, 0.4221, 0.1001], ["N", 0.1566, 0.1425, 0.1102], ["Ti", 0.0405, 0.6774, 0.2343], ["Ti", 0.5119, 0.9214, 0.6945], ["Sn", 0.09, 0.3037, 0.7458], ["O", 0.524, 0.4132, 0.2101], ["Ti", 0.8145, 0.5162, 0.0774], ["O", 0.6848, 0.6317, 0.1268], ["N", 0.2144, 0.2351, 0.6278], ["N", 0.2485, 0.6169, 0.3346], ["O", 0.5937, 0.9986, 0.4046], ["Sn", 0.1606, 0.7657, 0.9932], ["O", 0.0321, 0.5305, 0.3187], ["O", 0.4114, 0.2103, 0.0456], ["N", 0.575, 0.3257, 0.8511], ["Ti", 0.3946, 0.6455, 0.3311], ["Ti", 0.6349, 0.6544, 0.5268], ["O", 0.9977, 0.8022, 0.9512], ["O", 0.8118, 0.1556, 0.4393], ["O", 0.3976, 0.4449, 0.0081], ["O", 0.7013, 0.4489, 0.9928], ["Sn", 0.393, 0.5505, 0.6221], ["O", 0.7269, 0.6804, 0.8258], ["O", 0.4475, 0.6431, 0.1701], ["Sn", 0.6434, 0.3812, 0.3446], ["O", 0.5485, 0.2144, 0.2991], ["O", 0.0887, 0.8325, 0.1587], ["Ti", 0.5259, 0.8586, 0.4322], ["N", 0.6404, 0.3049, 0.5123], ["O", 0.4211, 0.9114, 0.5411], ["O", 0.3665, 0.9479, 0.756], ["O", 0.6192, 0.5545, 0.3823], ["N", 0.7798, 0.4618, 0.2529], ["O", 0.6633, 0.7622, 0.3734], ["Sn", 0.8029, 0.2786, 0.5797], ["N", 0.8856, 0.7013, 0.2142], ["O", 0.9752, 0.2447, 0.6223], ["O", 0.3788, 0.6975, 0.7327], ["O", 0.3851, 0.4225, 0.491], ["O", 0.3881, 0.1669, 0.5144], ["Sn", 0.9983, 0.1981, 0.0552], ["Ti", 0.4257, 0.3203, 0.8901], ["Ti", 0.4373, 0.2675, 0.1991], ["Ti", 0.4196, 0.8252, 0.1302], ["N", 0.132, 0.8456, 0.4471], ["O", 0.4536, 0.6651, 0.4865], ["Sn", 0.8033, 0.9718, 0.6404], ["Ti", 0.6406, 0.7861, 0.9384], ["O", 0.3546, 0.9703, 0.1007], ["Sn", 0.0524, 0.4962, 0.9535], ["O", 0.5975, 0.8097, 0.589], ["Sn", 0.2772, 0.0821, 0.9897], ["O", 0.5978, 0.891, 0.828], ["O", 0.0631, 0.1051, 0.7808], ["O", 0.8903, 0.9755, 0.252], ["Sn", 0.5426, 0.5304, 0.0736], ["O", 0.1818, 0.9402, 0.9244], ["O", 0.9457, 0.2224, 0.2392], ["Sn", 0.0819, 0.1057, 0.578], ["O", 0.5563, 0.8412, 0.0709], ["N", 0.7836, 0.4144, 0.7294], ["O", 0.3343, 0.1752, 0.8342], ["O", 0.0906, 0.3117, 0.9339], ["O", 0.8469, 0.2309, 0.9813], ["O", 0.4204, 0.8188, 0.3049], ["O", 0.5227, 0.0823, 0.6595], ["Ti", 0.7356, 0.6492, 0.28], ["O", 0.3276, 0.7462, 0.0132], ["O", 0.9647, 0.0208, 0.0011], ["O", 0.5652, 0.5486, 0.6439], ["Ti", 0.0998, 0.633, 0.7065], ["Ti", 0.2897, 0.3001, 0.4728], ["Sn", 0.6429, 0.5128, 0.7997], ["N", 0.5364, 0.6225, 0.9139], ["N", 0.937, 0.6641, 0.7256], ["O", 0.16, 0.3738, 0.4292], ["Ti", 0.1512, 0.5332, 0.4429], ["O", 0.7702, 0.1552, 0.7166], ["O", 0.7753, 0.6182, 0.5612], ["Ti", 0.8973, 0.5322, 0.6317]]}, "run_times": ["r²SCAN and HSE06 on the channel's crystal in our DFT code (4 atoms): 11 s on 16 vCPUs (Intel Xeon).", "melt, quench and vibrations of the glass with PET-MAD, 6 runs (107 atoms): 877 to 2,845 s each on 4 vCPUs (AMD EPYC, Intel Xeon).", "r²SCAN relaxation of the glass in our DFT code, 6 runs (107 atoms): 274 to 1,668 s each on 16 vCPUs (AMD EPYC, Intel Xeon).", "levels of the glass in our DFT code, once with HSE06 and twice with dielectric-dependent PBE0, 6 runs (107 atoms): 598 to 853 s each on 16 vCPUs (Intel Xeon).", "melt and quench of the insulator on the channel with PET-MAD, 10 runs (289 atoms): 1,271 to 1,899 s each on 16 vCPUs (AMD EPYC).", "r²SCAN relaxation of the stack in our DFT code, 10 runs (379 atoms): 464 to 1,783 s each on 16 vCPUs (AMD EPYC, Intel Xeon)."]}